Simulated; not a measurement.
{"formula": "AuTi5N4", "space_group": "R-3m", "property": "Mössbauer parameters", "of": {"nucleus": "197Au"}, "method": {"name": "r²SCAN", "program": "dft", "known_error": "Those of linear gold(I) were 11 to 38% too small, and those of square-planar gold(III) up to 1.9 mm/s off, most of all where the measured one is near zero."}, "notes": ["Spin–orbit coupling is left out, which can move the gradients at and beside Au. In our tests it moved some heavy elements' by next to nothing, and Bi's in Bi₂Se₃ by over half.", "The line was fitted to shifts from −1.47 to +2.45 mm/s, so one outside that range may be further off."], "values": {"sites": {"Au": {"isomer_shift_mm_per_s": null, "quadrupole_splitting_mm_per_s": -2.69, "Vzz_1e21_V_per_m2": -25.3, "asymmetry": 0, "Vzz_axis": "along c"}}}, "structure": {"cell": {"a": 3.008, "c": 42.216}, "sites": [["Au", "3a", 0, 0, 0], ["Ti", "3b", 0, 0, 0.5], ["Ti", "6c", 0, 0, 0.1086], ["Ti", "6c", 0, 0, 0.28], ["N", "6c", 0, 0, 0.1953], ["N", "6c", 0, 0, 0.4128]], "relaxed_in": "r²SCAN", "starting_structure": "a calculated one, made by putting other elements into a structure from the Materials Project or the Crystallography Open Database and relaxing it with the learned potential PET-OMat"}, "ground_state": {"method": "r²SCAN", "program": "dft", "energy_above_hull_meV_per_atom": 30, "magnetic_order": "none"}, "notes_on_the_results": {"notes": ["The parameters are for atoms at rest. Velocities are for the γ ray of 77.3 keV. The splitting has the sign of eQVzz, for the ground level's tabulated quadrupole moment Q of +547 mb (Stone, IAEA, INDC(NDS)-0833, 2021).", "At Au the isomer shift comes out as +3.94 mm/s.", "By Löwdin's projections in the DFT code, Au's d orbitals hold 9.61 electrons, and dxy + dx²−y² − (dxz + dyz)/2 − dz² is +0.09, with z along the axis of Vzz. These counts move charge from anions to cations, so they compare only between sites with like neighbours, and to about 0.03 electron. A positive imbalance makes Vzz more positive, but uneven p orbitals, which aren't counted, often outweigh it.", "The isomer shift is against a source in Pt, from the density at the nucleus by a straight line that is fitted to the measured shifts of 12 sites. It misses those by nearly a fifth of their range, so the shift isn't given as a value."]}, "run_times": {"this_property": ["r²SCAN single point with electric field gradients (10 atoms, 3,872 k-points): 80 s on 4 vCPUs (Intel Xeon).", "r²SCAN single point with electric field gradients on a coarser k-mesh as a check (10 atoms, 1,936 k-points): 35 s on 4 vCPUs (Intel Xeon).", "r²SCAN single point (10 atoms, 1,024 k-points): 27 s on 4 vCPUs (AMD EPYC).", "Together these used 9.5 vCPU-minutes."]}}